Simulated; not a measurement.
{"formula": "NiAuS2", "space_group": "P6_3/mmc", "property": "orbital make-up of the electronic states", "method": {"name": "r²SCAN, with Löwdin's projections of the states", "program": "our DFT code", "known_error": "In our tests on 61 crystals, our DFT code and VASP agreed within 0.05 eV on a centre and 1 point on a share nine times in ten, but another choice of orbitals often changes a share by 10 to 60% of itself, and typically moves a centre by 0.1 eV, or by 0.3 for an early metal's d and 0.7 for a metal's p."}, "notes": ["Our DFT code projects the states on free atoms' orbitals, made orthogonal by Löwdin's method, and our own script averages over energy, so counts and shares are approximate.", "A shell's centre is the mean energy of the middle 80% of its filled states, over all its element's atoms, and its marks are the means around their 10% and 90% points. Its count includes its share of the bonds, so a formally empty shell has one too.", "Energies are from the Fermi level, and states are counted down to −12 eV, or −17 for S 3p. A shell may have gaps between its marks, so its centre is a mean and needn't be a level. Weight in a distant band can pull a mark far out, and the centre too.", "Densities of states are of both spins, and are converged to about 5%, except beside narrow peaks and in dips. Those at the Fermi level are averaged over about 0.1 eV, so beside a steep edge they take in its tail.", "The rest of the states lies in shells that aren't named, such as most elements' outer s, or in no orbital, as between the atoms. Most metals' empty p shells aren't projected on, so their neighbours' counts and shares take in part of that weight.", "These states are calculated without spin–orbit coupling, which would split Au 5d.", "The remaining notes are on the crystal's structure and ground state.", "Without a U, r²SCAN can turn an insulating sulfide or selenide with moments into a metal, as r²SCAN did GaV₄S₈ in our tests, though most such metals had no gap in HSE06 either.", "r²SCAN can give a metal moments that are too large, or that the real one lacks, and can choose the wrong order."], "caution": "The crystal's structure or ground state is in some doubt; see the notes after the results.", "values": {"filled_shells": {"Ni 3d": {"electrons_per_atom": 8.5, "centre_eV": -2.82, "lower_mark_eV": -5.0, "upper_mark_eV": -1.4}, "Au 5d": {"electrons_per_atom": 9.5, "centre_eV": -3.57, "lower_mark_eV": -5.5, "upper_mark_eV": -2.1}, "S 3p": {"electrons_per_atom": 4.6, "centre_eV": -4.11, "lower_mark_eV": -6.9, "upper_mark_eV": -1.1}}, "states_at_the_fermi_level_per_eV_per_atom": 0.38, "mean_states_per_eV_per_atom_in_ranges_from_the_fermi_level": {"−1.5 to 0 eV": 0.5, "−0.3 to 0 eV": 0.44, "0 to 0.3 eV": 0.25, "0 to 1.5 eV": 0.4}, "shares_at_the_fermi_level_percent": {"S 3p": 50, "Ni 3d": 30, "Au 5d": 7, "the rest": 13}, "states_at_the_fermi_level_per_eV_per_atom_of_its_element": {"Ni 3d": 0.46, "Au 5d": 0.11, "S 3p": 0.38}}, "structure": {"cell": {"a": 3.407, "c": 13.977}, "sites": [["Ni", "2a", 0, 0, 0], ["Au", "2c", "1/3", "2/3", 0.25], ["S", "4f", "1/3", "2/3", 0.0856]], "relaxed_in": "r²SCAN", "starting_structure": "a calculated one from the Alexandria database"}, "ground_state": {"method": "r²SCAN", "program": "our DFT code", "energy_above_hull_meV_per_atom": 0, "magnetic_order": "antiferromagnetic"}, "notes_on_the_results": {"notes": ["Within 1.5 eV of the Fermi level the density of states, per eV and atom and averaged over about 0.1 eV, is highest (0.96) at −1.30 eV. Within 1.5 eV of the Fermi level it is lowest (0.20) at +0.35 eV.", "The remaining notes are on the crystal's structure and ground state.", "The Ni ions lie on a symmetry axis and, by a rough count from the net moment, may have their d level partly filled, and no run started from a Jahn–Teller distortion that alternates from ion to ion. So r²SCAN could have missed a gap that needs such a distortion, or an order of the orbitals or charges."]}, "run_times": {"this_property": ["Our DFT code, r²SCAN single point with density of states (8 atoms, 432 k-points, 2,420-point k-mesh for the density of states, spin-polarised): 39 s on 16 vCPUs (Intel Xeon)."]}}